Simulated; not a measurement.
{"formula": "Sr2MgReO6", "space_group": "I4/m", "property": "band gap", "method": {"name": "HSE06, without phonons or spin–orbit coupling", "program": "dft", "known_error": "In our one test on a magnet of a 4d or 5d metal HSE06's gap was about 2 eV wider than the measured one, and in 44 magnetic insulators of 3d metals it missed by 0.7 eV on average."}, "notes": ["The least direct gap is taken within one spin.", "HSE06's band edges were sought on its k-mesh, at points where the ground state's bands lie at or near their edges, and where its own levels pointed to a narrower gap. So a place that symmetry doesn't fix is usually taken from those bands, and is only rough.", "HSE06 with spin–orbit coupling isn't set up here for magnets.", "Spin–orbit coupling, which is left out, may change this gap.", "An atomic sphere holds only a third to three quarters of a 4d or 5d ion's spin.", "Coordinates of k are in the reciprocal axes of the conventional cell.", "The remaining notes are on the crystal's structure and ground state.", "Without a U, r²SCAN can turn an insulating oxide or halide with moments into a metal.", "The magnetic orders were compared without spin–orbit coupling, which is strong on Re, and can change which is lowest.", "r²SCAN can give a metal moments that are too large, or that the real one lacks, and can choose the wrong order."], "caution": "Some of these results are doubtful; see the notes after them.", "values": {"band_gap_eV": 0.84, "gap_type": "indirect", "valence_top_at": "near k = (0.12, 0.18, 0.85)", "conduction_bottom_at": "Γ", "least_direct_gap_eV": 1.08, "least_direct_gap_at": "near k = (0.12, 0.05, 0.71)", "band_gap_with_spin_orbit_eV": null, "sizes_of_the_largest_moments_within_atomic_spheres_μB": {"Re": 0.45}}, "structure": {"cell": {"a": 5.555, "c": 7.934}, "sites": [["Sr", "4d", 0, 0.5, 0.25], ["Mg", "2a", 0, 0, 0], ["Re", "2b", 0, 0, 0.5], ["O", "4e", 0, 0, 0.2583], ["O", "8h", 0.2299, 0.2874, 0]], "relaxed_in": "r²SCAN", "starting_structure": "a calculated one from the Materials Project"}, "ground_state": {"method": "r²SCAN", "program": "dft", "energy_above_hull_meV_per_atom": 0, "band_gap_eV": 0.0, "band_gap_with_spin_orbit_eV": 0.0, "magnetic_order": "ferromagnetic"}, "notes_on_the_results": {"notes": ["Both edges belong to the majority spin.", "HSE06's state is the lower of two that were found with the d or f orbitals filled differently, by 18 meV per atom.", "HSE06 can hold up moments and open a false gap in a compound of a 4d or 5d metal that is really a metal, as many ruthenates and molybdates are.", "The structure was relaxed as a metal's, since r²SCAN leaves it no gap.", "The remaining notes are on the crystal's structure and ground state.", "The Re ions lie on a symmetry axis and, by a rough count from the net moment, may have their d level partly filled. Uniform strains that split it led to no clearly lower state, but no run started from a Jahn–Teller distortion that alternates from ion to ion. So r²SCAN could have missed a gap that needs such a distortion, or an order of the orbitals or charges."]}, "run_times": {"this_property": ["HSE06 single point with band energies, 5 runs (10 atoms, 5×5×5 k-mesh, spin-polarised): from 2.0 min (bands at 8 k-points) to 6.5 min (bands at 15 k-points) on 16 vCPUs (AMD EPYC), summing to 24 min.", "PBEsol+U single point, 4 runs (10 atoms, 3×3×3 k-mesh, spin-polarised): 6 to 34 s each on 4 vCPUs (Intel Xeon), summing to 57 s.", "PBEsol+U search for the lowest filling of the orbitals (10 atoms, 3×3×3 k-mesh, spin-polarised, light settings): 1.7 min on 4 vCPUs (Intel Xeon).", "PBEsol+U single point (10 atoms, 3×3×3 k-mesh, spin-polarised): 9 s on 4 vCPUs (Intel Xeon).", "Together these used 6.7 vCPU-hours."]}}